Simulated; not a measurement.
{"material": "amorphous SiO₂/largely crystalline HfO₂ with an oxide layer of 50% La and 50% Pm", "family": "dipole layers between amorphous silica and largely crystalline hafnia", "design": {"dopant": "La", "codopant": "Pm", "share": 50}, "added_cations_1e14_per_cm2": {"La": 3.63, "Pm": 3.63}, "method": "Learned potentials made this structure. NEP89 quenched the two films, and PET-MAD relaxed them, and then, with every mass set to 25 u, melted the middle of the stack at 5000 K, held it at 3200 K for 4.5 ps, cooled it to 1400 K in 9 ps and then to 100 K, and relaxed it. r²SCAN in our DFT code at 500 eV (PAW, Γ point, dipole correction) then relaxed it for up to 12 steps, towards 0.12 eV/Å. Atoms tagged 0 stayed where the potentials put them, and those tagged 2 moved as one body. The undoped stacks' and crystalline oxides' values were calculated beforehand in our DFT code, with the same PAW files. A threshold shift is the vacuum step of a blank, which is the same stack with a layer of HfO₂, less this stack's. The learned potential is poor for open 4f shells, so it melted La in place of Pm, and only the DFT relaxation tells the two apart. There Pm is trivalent, with its 4f electrons held in the core, so their levels are left out of the gap.", "check_against_measurements": "This method missed its check: for six elements, differences between mean shifts were 0.32 V off, where 0.25 was allowed and predicting no change gives 0.44. That supports a large change's direction, and not its size. The other quantities are unchecked. No measured shift was compared for Pm.", "limits": "There is no silicon channel, gate metal or fixed charge, and the layer was put at the interface by hand. The potentials have no explicit long-range electrostatics. PET-MAD's energies favour large dipoles more than r²SCAN's do, so it probably exaggerates differences between layers. The slab's free faces can set its gap. The melt's height is fixed by an assumed volume for each oxide, which the added thickness mostly repeats.", "note": "This is one small glass. Its step scatters from glass to glass by 0.6 to 1.2 V, depending on the layer, so only the mean of many is a prediction. A state's shares are as our DFT code divides it among the atoms, and another division would give other shares.", "caution": "Some of these results are doubtful; see the notes after them.", "zero_of_the_shifts": "The blank only adds HfO₂ to HfO₂, which should shift nothing, yet its vacuum step lies 0.26 ± 0.05 V from that of the stack with no layer, for an unknown cause. So the zero of these shifts is unsure by about that much, and those from the blank were mostly more negative than the measured ones.", "threshold_shift_of_all_cells_V": {"mean": -0.675, "standard_error": 0.064, "cells": 128, "mean_from_the_stack_with_no_layer": -0.411}, "r2SCAN": {"vacuum_step_hafnia_less_silica_eV": -0.372, "slab_gap_eV": 4.312, "highest_filled_state_shares": {"Si": 0.01, "O": 0.94, "Hf": 0.04, "La": 0.01, "Pm": 0.01}, "lowest_empty_state_shares": {"Si": 0.27, "O": 0.67, "Hf": 0.02, "La": 0.04, "Pm": 0.0}, "threshold_shift_V": -1.46, "largest_force_left_eV_per_angstrom": 0.11, "dopants": {"La": {"effective_coordination_number": 4.94, "oxygen_bond_angstrom": 2.395, "share_of_its_oxygens_on_Si": 0.47, "share_of_its_oxygens_on_Hf": 0.47}, "Pm": {"effective_coordination_number": 5.73, "oxygen_bond_angstrom": 2.364, "share_of_its_oxygens_on_Si": 0.33, "share_of_its_oxygens_on_Hf": 0.57}}, "Si_O_Si_bridges": 43, "oxygens_on_one_Si": 10, "O_O_bonds": 0}, "structure_from_the_learned_potentials": {"cell_angstrom": [10.5, 10.5, 30.0], "elements": "Si O O O O Si O Si O O O O O O O O Si O O O O Si Si O Si Si Si Si O O O O O O O O O Si O O O Si Si O O O Si O Si Si Si Si O O Si O O O O O O O Si Si O O Si Si O Si O O Hf O O O Hf O O Hf O Hf Hf Hf O O O Hf Hf Hf O O O O O O O O O O O Hf O Hf Hf O O O Hf Hf O Hf O Hf O O O O O Hf Hf O O O O O Hf O O O O Hf Hf O Hf O O O O O O O Hf Hf La La O Pm O O Pm O O O O La O O La Pm O Pm O O", "tags": "11111001100110100000000001110111011111111100100110011011011010110000000121211111112121121212121212212222112111111121222221222111221221112222122211111111111111111111", "positions_angstrom": [[1.37, 9.608, 11.521], [6.002, 5.227, 12.214], [10.407, 2.889, 12.09], [0.997, 8.079, 11.067], [4.433, 0.298, 10.769], [8.188, 0.898, 7.101], [1.486, 5.811, 5.452], [4.83, 1.272, 12.046], [0.278, 5.522, 12.134], [5.612, 6.841, 7.449], [10.018, 4.666, 8.712], [8.441, 4.555, 11.33], [9.141, 4.379, 13.906], [2.063, 1.444, 8.072], [8.908, 9.017, 10.578], [3.98, 1.221, 6.124], [5.26, 0.381, 6.694], [0.76, 6.857, 7.768], [5.217, 0.581, 8.295], [10.128, 4.132, 6.205], [8.543, 2.496, 7.428], [6.962, 6.324, 8.247], [1.515, 7.2, 6.361], [6.756, 0.891, 6.289], [4.861, 9.972, 9.403], [1.345, 6.525, 11.392], [9.944, 1.438, 11.432], [7.666, 0.437, 13.077], [9.312, 0.175, 6.127], [3.612, 1.548, 13.02], [7.61, 7.066, 11.695], [2.691, 6.588, 12.3], [3.102, 7.544, 6.575], [0.26, 0.194, 12.11], [5.5, 2.736, 11.724], [2.462, 9.486, 12.7], [6.277, 9.341, 9.999], [2.625, 9.702, 14.337], [1.811, 10.347, 10.14], [10.318, 1.474, 9.828], [6.624, 5.6, 9.67], [5.349, 3.879, 12.902], [1.259, 4.335, 6.166], [4.125, 8.691, 8.71], [1.634, 5.762, 9.999], [7.865, 5.227, 7.382], [2.407, 1.551, 6.442], [9.819, 7.864, 13.05], [9.654, 4.358, 12.39], [0.943, 5.465, 8.589], [9.067, 4.085, 7.46], [7.781, 9.148, 9.402], [5.891, 3.603, 14.382], [0.387, 9.993, 7.991], [8.689, 8.273, 12.048], [7.687, 9.343, 12.76], [1.448, 0.438, 5.746], [8.387, 1.244, 11.838], [3.726, 4.256, 12.974], [7.754, 7.709, 8.68], [8.327, 0.735, 14.494], [8.077, 10.421, 8.446], [7.194, 5.577, 11.186], [3.157, 5.68, 13.578], [0.643, 8.482, 5.809], [5.111, 9.277, 6.37], [0.287, 9.986, 6.368], [4.492, 8.036, 7.253], [2.027, 2.975, 5.708], [0.948, 0.635, 8.992], [1.867, 4.512, 7.669], [4.225, 9.551, 14.634], [8.38, 9.713, 23.009], [1.109, 4.238, 19.273], [4.499, 9.706, 24.496], [6.239, 6.766, 17.506], [10.155, 0.761, 20.344], [6.027, 0.585, 12.992], [1.317, 1.411, 19.687], [2.045, 6.092, 18.903], [8.199, 7.88, 18.87], [4.304, 7.941, 20.396], [0.545, 0.952, 24.106], [7.28, 9.97, 19.146], [7.265, 0.964, 22.726], [8.525, 6.108, 20.841], [8.742, 6.084, 16.223], [5.797, 0.959, 24.12], [7.71, 7.842, 16.569], [3.137, 6.197, 23.015], [6.395, 3.976, 19.822], [1.69, 9.699, 24.534], [5.705, 6.398, 20.248], [4.5, 6.201, 24.497], [3.156, 7.833, 18.776], [1.692, 6.197, 24.534], [1.169, 6.832, 17.318], [6.945, 6.213, 24.548], [1.695, 2.698, 24.533], [0.502, 6.502, 20.223], [4.55, 4.457, 22.532], [0.548, 7.95, 24.111], [4.546, 0.954, 22.534], [0.547, 4.45, 24.11], [4.538, 4.561, 20.382], [6.88, 4.227, 17.339], [4.502, 2.709, 24.489], [6.313, 1.29, 19.061], [8.997, 0.364, 16.419], [9.617, 7.94, 20.375], [3.69, 4.829, 18.496], [7.694, 2.733, 18.741], [7.219, 9.855, 17.118], [10.017, 4.594, 20.383], [9.792, 0.964, 22.522], [3.17, 9.544, 20.971], [9.797, 7.958, 22.527], [4.55, 7.949, 22.537], [9.75, 9.713, 24.48], [5.796, 4.459, 24.122], [8.383, 6.213, 23.015], [6.792, 7.85, 14.88], [7.268, 7.961, 22.729], [6.945, 2.71, 24.542], [6.942, 9.71, 24.539], [8.504, 9.733, 20.878], [8.75, 4.093, 15.928], [5.6, 9.343, 19.867], [2.019, 0.949, 22.718], [9.751, 6.207, 24.488], [3.204, 6.128, 20.872], [8.381, 2.714, 23.011], [3.136, 9.7, 23.017], [0.276, 9.375, 19.637], [7.189, 5.833, 19.025], [3.401, 0.654, 17.638], [9.794, 4.461, 22.526], [2.023, 7.948, 22.725], [7.267, 4.466, 22.731], [2.019, 4.449, 22.72], [3.522, 2.909, 20.866], [9.753, 2.709, 24.482], [5.798, 7.957, 24.124], [3.135, 2.701, 23.012], [4.655, 1.108, 15.795], [0.226, 6.864, 15.102], [0.126, 3.668, 16.113], [1.913, 2.78, 14.139], [8.225, 2.275, 16.756], [4.335, 6.403, 14.375], [4.955, 5.014, 16.345], [1.818, 8.572, 15.138], [1.922, 5.239, 14.478], [0.344, 0.749, 16.889], [2.244, 0.632, 14.978], [1.598, 9.304, 17.512], [9.521, 8.85, 16.262], [9.014, 2.678, 20.628], [5.491, 8.146, 13.258], [4.014, 0.869, 19.95], [3.405, 3.042, 15.929], [1.632, 2.592, 17.673], [8.876, 0.837, 18.746], [8.884, 4.541, 18.745]]}, "structure_after_r2SCAN": {"cell_angstrom": [10.5, 10.5, 30.0], "elements": "Si O O O O Si O Si O O O O O O O O Si O O O O Si Si O Si Si Si Si O O O O O O O O O Si O O O Si Si O O O Si O Si Si Si Si O O Si O O O O O O O Si Si O O Si Si O Si O O Hf O O O Hf O O Hf O Hf Hf Hf O O O Hf Hf Hf O O O O O O O O O O O Hf O Hf Hf O O O Hf Hf O Hf O Hf O O O O O Hf Hf O O O O O Hf O O O O Hf Hf O Hf O O O O O O O Hf Hf La La O Pm O O Pm O O O O La O O La Pm O Pm O O", "tags": "11111001100110100000000001110111011111111100100110011011011010110000000121211111112121121212121212212222112111111121222221222111221221112222122211111111111111111111", "positions_angstrom": [[1.212, 9.556, 11.461], [5.682, 5.249, 12.066], [10.219, 2.84, 12.084], [0.79, 8.062, 10.932], [4.344, 0.236, 10.738], [8.188, 0.898, 7.101], [1.486, 5.811, 5.452], [4.651, 1.26, 11.993], [-0.067, 5.525, 11.97], [5.612, 6.841, 7.449], [10.018, 4.666, 8.712], [8.148, 4.381, 11.358], [8.978, 4.363, 13.895], [2.063, 1.444, 8.072], [8.825, 9.005, 10.59], [3.98, 1.221, 6.124], [5.26, 0.381, 6.694], [0.76, 6.857, 7.768], [5.217, 0.581, 8.295], [10.128, 4.132, 6.205], [8.543, 2.496, 7.428], [6.962, 6.324, 8.247], [1.515, 7.2, 6.361], [6.756, 0.891, 6.289], [4.861, 9.972, 9.403], [1.072, 6.521, 11.344], [9.811, 1.4, 11.361], [7.483, 0.374, 12.903], [9.312, 0.175, 6.127], [3.389, 1.458, 12.916], [7.493, 6.972, 11.603], [2.326, 6.586, 12.362], [3.102, 7.544, 6.575], [0.144, 0.179, 12.051], [5.218, 2.737, 11.566], [2.302, 9.346, 12.617], [6.256, 9.333, 9.974], [2.39, 9.505, 14.262], [1.762, 10.321, 10.132], [10.294, 1.485, 9.785], [6.538, 5.553, 9.603], [5.011, 3.879, 12.73], [1.259, 4.335, 6.166], [4.125, 8.691, 8.71], [1.581, 5.743, 10.017], [7.865, 5.227, 7.382], [2.407, 1.551, 6.442], [9.643, 7.915, 12.988], [9.424, 4.29, 12.366], [0.943, 5.465, 8.589], [9.067, 4.085, 7.46], [7.756, 9.15, 9.39], [5.518, 3.589, 14.208], [0.387, 9.993, 7.991], [8.471, 8.234, 12.013], [7.368, 9.273, 12.622], [1.448, 0.438, 5.746], [8.232, 1.147, 11.645], [3.374, 4.189, 12.75], [7.754, 7.709, 8.68], [8.274, 0.625, 14.256], [8.077, 10.421, 8.446], [6.999, 5.502, 11.15], [2.786, 5.53, 13.508], [0.643, 8.482, 5.809], [5.111, 9.277, 6.37], [0.287, 9.986, 6.368], [4.492, 8.036, 7.253], [2.027, 2.975, 5.708], [0.948, 0.635, 8.992], [1.867, 4.512, 7.669], [4.003, 9.35, 14.552], [7.849, 9.319, 22.634], [0.644, 3.86, 18.952], [3.968, 9.312, 24.12], [5.776, 6.478, 17.124], [9.66, 0.386, 20.01], [5.878, 0.672, 12.937], [0.833, 1.028, 19.425], [1.565, 5.724, 18.599], [7.674, 7.562, 18.533], [3.84, 7.575, 20.04], [0.014, 0.558, 23.731], [6.78, 9.587, 18.772], [6.734, 0.57, 22.351], [8.016, 5.711, 20.438], [8.408, 5.823, 16.17], [5.266, 0.565, 23.745], [7.303, 7.536, 16.262], [2.606, 5.803, 22.64], [5.942, 3.606, 19.575], [1.16, 9.305, 24.158], [5.21, 6.024, 19.836], [3.969, 5.807, 24.122], [2.742, 7.424, 18.417], [1.161, 5.802, 24.159], [0.661, 6.57, 17.1], [6.414, 5.819, 24.172], [1.164, 2.304, 24.158], [-0.005, 6.115, 19.898], [4.019, 4.063, 22.157], [0.017, 7.556, 23.736], [4.015, 0.56, 22.159], [0.016, 4.055, 23.734], [4.059, 4.177, 20.022], [6.338, 3.916, 17.14], [3.972, 2.315, 24.114], [5.745, 0.921, 18.599], [8.663, 0.093, 16.202], [9.102, 7.556, 20.024], [3.208, 4.457, 18.154], [7.158, 2.363, 18.467], [6.737, 9.548, 16.732], [9.528, 4.212, 20.012], [9.262, 0.57, 22.147], [2.653, 9.16, 20.582], [9.266, 7.564, 22.152], [4.019, 7.555, 22.162], [9.219, 9.319, 24.105], [5.265, 4.065, 23.747], [7.852, 5.819, 22.64], [6.644, 7.414, 14.456], [6.737, 7.567, 22.354], [6.414, 2.316, 24.167], [6.411, 9.316, 24.164], [7.976, 9.346, 20.52], [8.545, 3.825, 15.916], [5.123, 9.018, 19.588], [1.488, 0.555, 22.343], [9.22, 5.813, 24.113], [2.714, 5.753, 20.514], [7.85, 2.32, 22.636], [2.605, 9.306, 22.641], [-0.238, 9.002, 19.336], [6.703, 5.471, 18.635], [2.986, 0.36, 17.513], [9.263, 4.067, 22.151], [1.492, 7.554, 22.35], [6.736, 4.072, 22.356], [1.488, 4.055, 22.345], [3.054, 2.51, 20.468], [9.222, 2.315, 24.107], [5.267, 7.562, 23.749], [2.604, 2.307, 22.636], [4.416, 0.85, 15.814], [-0.151, 6.667, 14.909], [-0.115, 3.256, 15.974], [1.734, 2.565, 14.031], [7.769, 2.002, 16.495], [3.971, 6.215, 14.328], [4.515, 4.724, 16.1], [1.552, 8.354, 15.004], [1.564, 4.966, 14.352], [-0.033, 0.486, 16.735], [1.989, 0.439, 14.865], [1.218, 9.026, 17.355], [9.12, 8.593, 16.071], [8.486, 2.306, 20.274], [5.156, 7.918, 13.09], [3.629, 0.473, 19.718], [3.112, 2.767, 15.809], [1.348, 2.222, 17.49], [8.351, 0.457, 18.423], [8.466, 4.125, 18.316]]}, "notes_on_the_results": {"known_limit": "Where our DFT code holds a lanthanide's 4f shell in the core, it uses pslibrary's PAW files with an added f projector. That projector was set by agreement with VASP, so a repeat in VASP isn't wholly independent. "}, "run_times": ["melt and quench of 2 cells with the learned potential PET-MAD, 64 runs (164 atoms): 2,078 to 4,706 s each on 4 vCPUs (AMD EPYC, Intel Xeon).", "r²SCAN relaxation in our DFT code, 128 runs (164 atoms): 149 to 1,070 s each on 16 vCPUs (AMD EPYC, Intel Xeon).", "HSE06 single point in our DFT code, 4 runs (164 atoms): 526 to 915 s each on 16 vCPUs (AMD EPYC, Intel Xeon)."]}